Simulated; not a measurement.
{"formula": "BaAg2Ga", "space_group": "R-3m", "property": "relaxed structure and formation energy", "method": {"name": "r²SCAN", "program": "dft", "known_error": "On alloys and other crystals with few anions or none in our tests, it missed measured formation enthalpies by 0.05 eV per atom and volumes by 1.5% on average. Its competing phases and elements may have used any of our builds. Put on one zero, their energies agreed within 0.13 meV per atom in nine of ten, but about one magnetic run in fifty ended in another state."}, "notes": ["A learned potential took the relaxation's first steps, and DFT finished it. No distortion of lower symmetry was looked for, except any that an order of spins or orbitals brings, so the crystal may be unstable against one.", "The hull is built from a list of measured and predicted phases of these elements, in the same method. Most of those were relaxed by a learned potential and then loosely by DFT, which in a few left the potential's cell as it was.", "In our tests the cohesive energies of 22 transition metals missed by 0.4 eV per atom on average, and a compound carries its elements' errors in proportion.", "The states at the Fermi level are averaged over about 0.1 eV.", "The formation energy is relative to bcc Ba, fcc Ag and α-Ga.", "Our list of phases has no other structure of this formula, so none was compared."], "values": {"formation_energy_eV_per_atom": -0.267, "energy_above_hull_meV_per_atom": 67, "cohesive_energy_eV_per_atom": 2.92, "band_gap_eV": 0.0, "states_at_fermi_level_per_eV_per_atom": 0.51, "unenhanced_sommerfeld_coefficient_mJ_per_K2_per_mol_of_atoms": 1.2, "density_g_per_cm3": 6.61, "volume_Å3_per_atom": 26.56, "magnetic_order": "none", "dimensions_of_bonding": 3, "is_polar": false, "nearest_neighbours_Å": {"Ag–Ga": 2.71, "Ba–Ag": 3.38}, "neighbours": {"Ba": "8 Ag (2 at 3.38 and 6 at 3.57 Å) and 6 Ga at 3.92 Å", "Ag": "3 Ga at 2.71 Å, 3 Ag at 2.85 Å and 4 Ba (1 at 3.38 and 3 at 3.57 Å)", "Ga": "6 Ag at 2.71 Å and 6 Ba at 3.92 Å [icosahedron]"}, "lowest_mixture_of_other_formulas": [{"formula": "BaAg5", "space_group": "P6/mmm", "share_of_atoms": 0.5, "formation_energy_eV_per_atom": -0.164, "structure_is_from": "the Materials Project"}, {"formula": "BaGa2", "space_group": "P6/mmm", "share_of_atoms": 0.375, "formation_energy_eV_per_atom": -0.577, "structure_is_from": "the Materials Project"}, {"formula": "BaAg2", "space_group": "P6/mmm", "share_of_atoms": 0.125, "formation_energy_eV_per_atom": -0.291, "structure_is_from": "the Materials Project"}], "energy_above_that_mixture_meV_per_atom": 67}, "structure": {"cell": {"a": 4.618, "c": 17.262}, "sites": [["Ba", "3a", 0, 0, 0], ["Ag", "6c", 0, 0, 0.1955], ["Ga", "3b", 0, 0, 0.5]], "relaxed_in": "r²SCAN", "before_relaxation": {"source": "a calculated one from the Alexandria database", "space_group": "R-3m", "cell": {"a": 4.655, "c": 17.433}, "sites": [["Ba", "3a", 0, 0, 0], ["Ag", "6c", 0, 0, 0.1974], ["Ga", "3b", 0, 0, 0.5]]}}, "notes_on_the_results": {"notes": ["The BaAg₂ in the mixture lies 7 meV per atom below a measured form, which is in space group Imma (COD 2009180).", "The relaxed crystal is itself among the listed phases, one built by analogy with a form of BaCu₂Ga.", "No lower state came from starting with parallel spins."]}, "run_times": {"relaxation_and_ground_state": ["The learned potential PET-MAD, first guess at the structure, which DFT may not use (4 atoms): 11 s on 4 vCPUs (AMD EPYC).", "r²SCAN single point, 4 runs (4 atoms): from 5 s (320 k-points, light settings) to 13 s (320 k-points, spin-polarised, light settings) on 4 vCPUs (Intel Xeon), summing to 38 s.", "r²SCAN relaxation (4 atoms, 432 k-points, 5 steps): 12 s on 4 vCPUs (Intel Xeon).", "r²SCAN relaxation (4 atoms, 2,646 k-points, 4 steps): 17 s on 16 vCPUs (Intel Xeon).", "r²SCAN single point with band energies (4 atoms, 500 k-points, bands at 208 k-points): 13 s on 4 vCPUs (Intel Xeon).", "Together these used 9.5 vCPU-minutes."]}}